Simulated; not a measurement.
{"formula": "RaSr2CoO5", "space_group": "I4/mcm", "property": "relaxed structure and formation energy", "method": {"name": "r²SCAN+U (U = 2.3 eV on Co)", "program": "dft", "known_error": "On oxides and halides with a U in our tests, it missed measured formation enthalpies by 0.03 eV per atom and volumes by 1% on average."}, "notes": ["One compound that might be among its lowest competing phases, Ra₈Co₇O₂₁ (structure by analogy, space group Fdd2, with 72 atoms in its primitive cell), went uncalculated, so the energy above the hull may be too low.", "DFT took every step of the relaxation. No distortion of lower symmetry was looked for, except any that an order of spins or orbitals brings, so the crystal may be unstable against one.", "The values with spin–orbit coupling rest on a further run, with no atom moved and the spins started along c. All the others leave it out.", "The hull is built from a list of measured and predicted phases of these elements, in the same method. Most of those were relaxed by a learned potential and then loosely by DFT, which in a few left the potential's cell as it was.", "The energies of the metals with a U, and of O₂, F₂ and Cl₂, each have a shift that is fitted to measured formation enthalpies.", "A label such as O1 counts that element's sites, in the structure's order.", "The formation energy is relative to bcc Ra, fcc Sr (ferromagnetic in r²SCAN, unlike the real metal; the moments lower that metal by about 8 meV per Sr atom), Co's fitted energy and O₂'s fitted energy.", "Our list of phases has no other structure of this formula, so none was compared.", "Nearly all the compounds of Ra from which the hull is built are copies of like elements' compounds, so a missing competing phase is likelier than usual.", "Radium has no stable isotope, so this crystal is radioactive.", "Its gap is called direct or indirect in the zone of the magnetic cell, which is twice as large as the crystal's primitive cell and folds its bands.", "In our tests on oxides, the gap in r²SCAN with a U missed measured ones by 0.5 eV on average, and was about as often too wide as too narrow.", "r²SCAN+U can choose the wrong magnetic order, or give one to a crystal that really has none."], "caution": "Some of these results are doubtful; see the notes after them.", "values": {"formation_energy_eV_per_atom": -2.413, "energy_above_hull_meV_per_atom": 0, "band_gap_eV": 0.48, "gap_is_direct": true, "least_direct_gap_eV": 0.48, "density_g_per_cm3": 6.31, "volume_Å3_per_atom": 15.79, "magnetic_order": "antiferromagnetic", "kind_of_order_is_decided_in_this_method": true, "net_moment_μB_per_formula_unit": 0.0, "formation_energy_with_spin_orbit_eV_per_atom": -2.413, "band_gap_with_spin_orbit_eV": 0.46, "dimensions_of_bonding": 3, "is_polar": false, "nearest_neighbours_Å": {"Co–O": 1.79, "Sr–O": 2.5, "Ra–O": 2.85}, "neighbours": {"Ra": "10 O (2 at 2.85 and 8 at 2.97 Å)", "Sr": "8 O (2 at 2.50, 2 at 2.60 and 4 at 2.81 Å)", "Co": "4 O at 1.79 Å [CoO₄ tetrahedron, angles 100 to 115°]", "O1": "4 Sr at 2.60 Å and 2 Ra at 2.85 Å", "O2": "1 Co at 1.79 Å, 3 Sr (1 at 2.50 and 2 at 2.81 Å) and 2 Ra at 2.97 Å"}, "shortest_distances_of_other_pairs_Å": {"Sr–Co": 3.36, "Ra–Co": 3.53, "Sr–Sr": 3.56, "Ra–Sr": 3.86}, "lowest_mixture_of_other_formulas": [{"formula": "RaCoO3", "space_group": "P6_3/mmc", "share_of_atoms": 0.556, "formation_energy_eV_per_atom": -1.898, "structure_is_by_analogy": true}, {"formula": "SrO", "space_group": "Fm-3m", "share_of_atoms": 0.444, "formation_energy_eV_per_atom": -3.05, "structure_is_from": "the Materials Project"}], "energy_above_that_mixture_meV_per_atom": -3}, "structure": {"cell": {"a": 7.063, "c": 11.398}, "sites": [["Ra", "4a", 0, 0, 0.25], ["Sr", "8h", 0.1782, 0.6782, 0], ["Co", "4b", 0, 0.5, 0.25], ["O", "4c", 0, 0, 0], ["O", "16l", 0.1374, 0.6374, 0.3515]], "relaxed_in": "r²SCAN+U (U = 2.3 eV on Co)", "before_relaxation": {"source": "a guess, made by putting other elements into another crystal's structure, with its cell estimated from like compounds, by learned potentials and a fit to DFT's volumes", "space_group": "I4/mcm", "cell": {"a": 6.974, "c": 11.357}, "sites": [["Ra", "4a", 0, 0, 0.25], ["Sr", "8h", 0.176, 0.676, 0], ["Co", "4b", 0, 0.5, 0.25], ["O", "4c", 0, 0, 0], ["O", "16l", 0.1385, 0.6385, 0.3515]]}}, "notes_on_the_results": {"notes": ["Through its 10 O, Ra shares faces with 8 Sr, edges with 4 Ra and 4 Co, and corners with 2 Ra and 8 Sr. Through its 8 O, Sr shares faces with 4 Ra and 5 Sr, edges with 2 Co, and corners with 4 Ra, 2 Sr and 2 Co. Through its 4 O, Co shares edges with 4 Ra and 4 Sr, and corners with 4 Sr.", "The relaxed crystal is itself among the listed phases, one built by analogy with a form of BaSr₂CoO₅.", "Occupations of the d shells' natural orbitals, out of 1 for each spin, with U = 2.3 eV on Co: Co, majority 1.00, 0.99 × 4 and minority 0.44 × 2, 0.41, 0.39, 0.30.", "The electrons with a U may settle in several states, and this is the lowest that a search found in this cell."]}, "run_times": {"relaxation_and_ground_state": ["r²SCAN+U single point, 12 runs: from 12 s (18 atoms, 75 k-points, light settings) to 61 s (18 atoms, 75 k-points, spin-polarised, light settings) on 4 vCPUs (Intel Xeon), summing to 7.8 min.", "r²SCAN+U single point, 7 runs: from 18 s to 56 s (both of those: 36 atoms, 32 k-points, spin-polarised, light settings) on 16 vCPUs, summing to 3.9 min.", "r²SCAN+U search for the lowest filling of the orbitals, 3 runs (spin-polarised, light settings): from 34 s (36 atoms, 4 k-points) to 2.6 min (18 atoms, 16 k-points) on 4 vCPUs (Intel Xeon), summing to 5.0 min.", "r²SCAN+U relaxation, 4 runs (18 atoms): from 36 s (128 k-points, 4 steps) to 3.1 min (144 k-points, spin-polarised, 8 steps) on 16 vCPUs (Intel Xeon), summing to 5.9 min.", "r²SCAN+U single point with band energies, 3 runs (36 atoms, spin-polarised): from 44 s (64 k-points, bands at 3 k-points) to 2.0 min (64 k-points, bands at 43 k-points) on 16 vCPUs (Intel Xeon), summing to 3.7 min.", "r²SCAN+U+SOC single point with band energies (36 atoms, 36 k-points, bands at 9 k-points): 8.2 min on 16 vCPUs (Intel Xeon).", "Together these used 6.6 vCPU-hours."]}}